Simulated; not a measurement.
{"formula": "Cs3AcSb2O6", "space_group": "P-3m1", "property": "effective masses", "method": {"name": "r²SCAN+rVV10 without spin–orbit coupling or phonons, as the bare bands' conductivity masses, averaged over each edge's carriers at 300 K", "program": "The DFT code and BoltzTraP2 26.3.1", "known_error": "In our tests against HSE06 with spin–orbit coupling, r²SCAN's mean masses were 8% off for the electrons of 12 semiconductors and 13% off for the holes of nine, which were mostly too light."}, "notes": ["A carrier's mass is the harmonic mean over directions.", "The distance to the next band is the least at one k-point, among the states within 0.1 eV of the edge.", "The remaining notes are on the crystal's structure and ground state.", "The gap in r²SCAN+rVV10 is typically 20 to 30% too narrow, by our tests."], "structure": {"cell": {"a": 6.439, "c": 7.886}, "sites": [["Cs", "1a", 0, 0, 0], ["Cs", "2d", "1/3", "2/3", 0.3362], ["Ac", "1b", 0, 0, 0.5], ["Sb", "2d", "1/3", "2/3", 0.8031], ["O", "6i", 0.1805, 0.8195, 0.6857]], "relaxed_in": "r²SCAN+rVV10", "starting_structure": "a calculated one from the Alexandria database"}, "values": {"electron_mass_mₑ": 1.4, "electron_masses_by_direction_mₑ": {"in the ab plane": 1.0, "along c": 7.9}, "electron_density_of_states_mass_mₑ": 2.8, "effective_density_of_conduction_states_at_300_K_per_cm3": 1.1e+20, "conduction_bottom_at": "K", "distance_to_the_next_conduction_band_eV": 0.0, "hole_mass_mₑ": 1.6, "hole_masses_by_direction_mₑ": {"in the ab plane": 2.1, "along c": 1.1}, "hole_density_of_states_mass_mₑ": 4.1, "effective_density_of_valence_states_at_300_K_per_cm3": 2.1e+20, "valence_top_at": "L", "distance_to_the_next_valence_band_eV": 0.26}, "ground_state": {"method": "r²SCAN+rVV10", "program": "dft", "energy_above_hull_meV_per_atom": 0, "magnetic_order": "none"}, "run_times": {"this_property": ["r²SCAN+rVV10 single point with band energies (12 atoms, 36 k-points, bands at 31 k-points): 14 s on 4 vCPUs (AMD EPYC).", "r²SCAN+rVV10 single point with band energies, 4 runs (12 atoms, 36 k-points): from 16 s (bands at 207 k-points) to 34 s (bands at 320 k-points) on 16 vCPUs, summing to 97 s.", "BoltzTraP2, band interpolation and Boltzmann transport (12 atoms, 4 bands, 451 irreducible k-points): 4 s on 4 vCPUs (Intel Xeon).", "Together these used 27 vCPU-minutes."]}}